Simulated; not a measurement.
{"formula": "La12Y6Sc", "space_group": "R-3", "property": "a calculation that gave no result", "of": {"calculation": "a calculation of field gradients", "settings": {"element": "Sc", "spin_orbit": false}}, "method": {"name": "a calculation of field gradients, for the crystal as relaxed in r²SCAN", "program": "dft"}, "notes": ["The remaining notes are on the crystal's structure and ground state.", "r²SCAN can give a metal moments that are too large, or that the real one lacks, and can choose the wrong order."], "caution": "The crystal's structure or ground state is in some doubt; see the notes after the results.", "structure": {"cell": {"a": 16.069, "c": 9.088}, "sites": [["La", "18f", 0.0349, 0.2826, 0.3384], ["La", "18f", 0.0723, 0.5648, 0.6632], ["Y", "18f", 0.0171, 0.1355, 0.6686], ["Sc", "3a", 0, 0, 0]], "relaxed_in": "r²SCAN", "starting_structure": "a calculated one from the Alexandria database"}, "ground_state": {"method": "r²SCAN", "program": "dft", "energy_above_hull_meV_per_atom": 41, "magnetic_order": "ferromagnetic", "kind_of_order_is_decided_in_this_method": false}, "notes_on_the_results": {"notes": ["The electrons settled in another state when they were calculated again.", "The remaining notes are on the crystal's structure and ground state.", "The magnetic order is undecided, since a rougher run with opposed spins, which are slight within the atomic spheres, ended near or below parallel spins and wasn't followed up."]}, "run_times": {"this_calculation": ["r²SCAN single point with electric field gradients (19 atoms, 7×7×7 k-mesh, spin-polarised): 23 min on 32 vCPUs (Intel Xeon).", "r²SCAN single point with electric field gradients, 2 runs (19 atoms, 7×7×7 k-mesh, spin-polarised): 4.4 to 13 min each on 16 vCPUs.", "Together these used 17 vCPU-hours."]}}